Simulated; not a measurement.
{"formula": "Mg3HgSe4", "space_group": "Pmn2_1", "property": "spin–orbit splittings at the band edges", "method": {"name": "r²SCAN with spin–orbit coupling", "program": "dft", "known_error": "In our tests on 11 semiconductors with no atom heavier than tellurium, r²SCAN's split-off energies were typically 5% under the measured ones (in Carrier and Wei, arXiv:cond-mat/0403409), while its gaps are usually too narrow, and its spin splittings have had only one test against measurement (Sakano et al., arXiv:1205.3005)."}, "notes": ["The bands, and so the gap, were made self-consistent with spin–orbit coupling, with no atom moved.", "The remaining notes are on the crystal's structure and ground state.", "The gap in r²SCAN+rVV10 is typically 20 to 30% too narrow, by our tests."], "caution": "Some of these results are doubtful; see the notes after them.", "structure": {"cell": {"a": 8.466, "b": 7.33, "c": 6.896}, "sites": [["Mg", "2a", 0, 0.1674, 0], ["Mg", "4b", 0.2496, 0.3337, 0.4996], ["Hg", "2a", 0, 0.833, 0.5028], ["Se", "2a", 0, 0.1767, 0.372], ["Se", "2a", 0, 0.8342, 0.8905], ["Se", "4b", 0.2425, 0.3378, 0.8718]], "relaxed_in": "r²SCAN+rVV10", "starting_structure": "a calculated one from the Alexandria database"}, "values": {"r²SCAN_gap_without_the_coupling_eV": 2.15, "r²SCAN_gap_with_the_coupling_eV": 2.05, "valence_top_at": "Γ", "conduction_bottom_at": "Γ", "valence_spin_splitting_meV": 0, "valence_spin_splitting_coefficient_α_eV_Å": 0.06, "conduction_spin_splitting_meV": 0, "conduction_spin_splitting_coefficient_α_eV_Å": "under 0.05"}, "ground_state": {"method": "r²SCAN+rVV10", "program": "dft", "energy_above_hull_meV_per_atom": 30, "magnetic_order": "none"}, "notes_on_the_results": {"notes": ["Without the coupling, the valence edge at Γ has three levels within 45 meV. With it, the second pair of levels there lies 28 meV lower than the first, and the third 354 meV lower. The closest fit to one threefold level has a split-off energy of 338 meV. That doesn't count as a value, since without the coupling another level lies only 245 meV beyond them, and may be among those pairs.", "Without the coupling, the conduction edge isn't a threefold level that lies clear of the other bands, so it gets no split-off energy.", "Spins at the valence edge: the band's two branches lie within 1 meV of each other. Near Γ they part by 2αk, with a linear coefficient α of 0.06 eV Å along [1 0 0] and next to nothing across it. The spins keep mostly to one axis, along [0 1 0]. Their component along it makes up 99% of their squared length, with each direction of k weighted by its splitting squared. Rashba's pattern makes up 58% of the spins' squared length, with the same weights.", "Spins at the conduction edge: the band's two branches lie within 1 meV of each other. Near Γ they have no splitting that is linear in k, or one with a coefficient under 0.05 eV Å. The fit gives about 0.038, which is too small to be resolved here."]}, "run_times": {"this_property": ["r²SCAN single point, 2 runs (16 atoms): 12 s (24 k-points) and 42 s (96 k-points) on 4 vCPUs (AMD EPYC).", "r²SCAN single point with band energies (16 atoms, 24 k-points, bands at 54 k-points): 20 s on 16 vCPUs (AMD EPYC).", "r²SCAN single point with band energies (16 atoms, 24 k-points, bands at 9 k-points): 24 s on 4 vCPUs (AMD EPYC).", "r²SCAN+SOC single point with band energies (16 atoms, 24 k-points, with a search for the band edges over many further k-points): 2.2 min on 16 vCPUs (AMD EPYC).", "Together these used 46 vCPU-minutes."]}}